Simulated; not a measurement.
{"subject": "Segregation of Ti to the coincidence interface of Rh(111) with N-terminated TiN(111)", "series": ["Guests at the coincidence interface of Rh(111) with N-terminated TiN(111), in which the guest changes", "Ti at the interfaces of Rh (fcc), in which the other material or the faces that meet changes"], "method": "Plane-wave PAW r²SCAN, at a cutoff of 510 eV, with no spin–orbit coupling, zero-point energy or entropy. The periodic cell has 187 sites and one guest for every 1.00 nm² of the interface, 10.7 Å from its images. Its size is fixed, and its second interface, whose atoms are held, is 12.7 Å away across the Rh. The learned potential PET-MAD proposed forms at the interface from 27 starts. r²SCAN relaxed 7 of those forms, mostly the likeliest to be lowest. The perfect crystal, in a cell of 108 sites, was searched likewise. The starts had the guest both on sites and in holes, and an atom that it replaces goes to the perfect crystal. A guest beside a vacancy wasn't tried, and a large one may lie lower there. Nor was it tried on the sites of the TiN or inside that, where it may lie lower. Relaxations ran to 0.015 eV/Å, looser than the program's default, on 4 k-points with a Gaussian smearing of 0.25 eV. Each energy is a single point on 25 k-points, at a smearing of 0.15 eV, with a search for lower electronic states, extrapolated to no smearing. In those the program solves a few k-points and interpolates to the rest, which isn't its default, and the search's trials take a coarser mesh. The other cells' meshes are about as dense. The other methods are such single points on r²SCAN's lowest structures, scaled to their own volume of Rh: PBEsol (480 eV, lengths × 0.9943) and RPBE (480 eV, lengths × 1.0142). Neighbours are an element's atoms up to 1.25 times as far as its nearest. A segregation energy is a form's energy less that of the guest's lowest form in the perfect crystal, so a negative one means that the interface binds it. Whether the guest would dissolve or precipitate isn't tested.", "known_errors": "In our tests on 6 cases at interfaces, twice the area moved the lowest segregation energy by 0.04 eV on average (8% of the mean size, and at most 0.11 eV), and the change in the work of separation by 0.07 eV on average (8% of the mean size, and at most 0.18 eV). Harder searches on other potentials found a form over 0.05 eV lower, in the bulk or at the interface, in none of 20 random cases, and on the faces in 4 of 20. None of those tests had a compound wire or SiO2. ", "lab_check": "Too few measurements could be compared to pass or fail our segregation energies at interfaces. Against the only one, a loosely measured enthalpy at Al's interface with Al₂O₃, r²SCAN bound the guest too weakly, by 57% of the measured size.", "clean_interface": {"method": "r²SCAN", "surface_cells_of_wire_and_partner": [16, 13], "angle_between_their_shortest_lattice_vectors_deg": 13.9, "wire_strain_percent": 0, "partner_principal_strains_percent": [-0.4, -0.4], "wire_thickness_A": 12.7, "partner_thickness_A": 8.9, "wire_atoms_in_a_full_layer": 16, "wire_atoms_added_at_the_interface": 0, "wires_outer_layers": [{"atoms": 16, "spacing_from_the_partners_first_layer_A": 1.83}], "pairs_across_the_interface": {"Rh-N": {"shortest_A": 1.98, "within_2.56_A": {"pairs_per_nm2": 19.0, "mean_A": 2.12}}, "Rh-Ti": {"shortest_A": 2.86, "within_3.62_A": {"pairs_per_nm2": 33.0, "mean_A": 3.22}}}, "work_of_separation_J_m2": 2.13, "work_of_parting_one_layer_within_the_wire_J_m2": 4.41, "found_by": "learned potentials' searches over translations and the number of the wire's atoms, with the lowest forms relaxed in r²SCAN. The orientation and termination were chosen, and the interface was kept sharp."}, "in_the_perfect_crystal": [{"form": "in place of Rh", "r²SCAN": {"site_without_the_guest": {"neighbours": "12 Rh at a mean 2.69 Å", "Voronoi_volume_A3": 13.7}, "guest_to_neighbours_A": {"Rh": [2.67, 2.68, 2.68, 2.68, 2.68, 2.68, 2.68, 2.68, 2.68, 2.68, 2.68, 2.68]}, "guest_Voronoi_volume_A3": 13.5, "largest_move_of_the_host_A": 0.03, "guest_Bader_charge_e": 1.56}}], "at_the_interface": [{"form": "in place of Rh, 0.9 Å from the plane", "such_places_per_nm2": 3.0, "r²SCAN": {"site_without_the_guest": {"neighbours": "1 N at a mean 2.14 Å and 9 Rh at a mean 2.68 Å", "Voronoi_volume_A3": 13.0}, "guest_off_that_site_A": 0.57, "guest_to_neighbours_A": {"N": [2.04, 2.16, 2.18], "Rh": [2.59, 2.65, 2.67, 2.71, 2.8, 2.85, 2.98, 2.99, 3.07]}, "guest_Voronoi_volume_A3": 12.2, "largest_move_of_the_host_A": 0.23, "guest_Bader_charge_e": 1.71, "segregation_energy_eV": -1.24}}, {"form": "in place of Rh, 0.9 Å from the plane", "such_places_per_nm2": 3.0, "r²SCAN": {"site_without_the_guest": {"neighbours": "1 N at a mean 2.13 Å, 9 Rh at a mean 2.69 Å and 1 Ti at a mean 2.86 Å", "Voronoi_volume_A3": 12.9}, "guest_off_that_site_A": 0.39, "guest_to_neighbours_A": {"N": [2.08, 2.2, 2.3], "Rh": [2.56, 2.63, 2.64, 2.67, 2.79, 2.83, 2.88, 2.92, 2.94], "Ti": [2.7]}, "guest_Voronoi_volume_A3": 12.1, "largest_move_of_the_host_A": 0.23, "guest_Bader_charge_e": 1.7, "segregation_energy_eV": -0.91}}, {"form": "in place of Rh, 0.9 Å from the plane (the tightest site)", "such_places_per_nm2": 3.0, "r²SCAN": {"site_without_the_guest": {"neighbours": "2 N at a mean 2.25 Å, 9 Rh at a mean 2.70 Å and 1 Ti at a mean 2.87 Å", "Voronoi_volume_A3": 12.8}, "guest_to_neighbours_A": {"N": [2.08, 2.11], "Rh": [2.55, 2.57, 2.66, 2.71, 2.72, 2.8, 2.85, 2.87, 2.9]}, "guest_Voronoi_volume_A3": 12.4, "largest_move_of_the_host_A": 0.14, "guest_Bader_charge_e": 1.68, "segregation_energy_eV": -0.88}}, {"form": "in place of Rh, 3.1 Å from the plane", "such_places_per_nm2": 1.0, "r²SCAN": {"site_without_the_guest": {"neighbours": "12 Rh at a mean 2.68 Å", "Voronoi_volume_A3": 13.6}, "guest_to_neighbours_A": {"Rh": [2.61, 2.61, 2.62, 2.64, 2.64, 2.64, 2.69, 2.69, 2.69, 2.74, 2.74, 2.74]}, "guest_Voronoi_volume_A3": 13.5, "largest_move_of_the_host_A": 0.02, "guest_Bader_charge_e": 1.57, "segregation_energy_eV": -0.3}}, {"form": "in place of Rh, 1.0 Å from the plane", "such_places_per_nm2": 1.0, "r²SCAN": {"site_without_the_guest": {"neighbours": "1 N at a mean 1.98 Å and 9 Rh at a mean 2.68 Å", "Voronoi_volume_A3": 12.9}, "guest_to_neighbours_A": {"N": [1.93], "Rh": [2.64, 2.65, 2.65, 2.69, 2.69, 2.69, 2.69, 2.69, 2.69]}, "guest_Voronoi_volume_A3": 12.8, "largest_move_of_the_host_A": 0.03, "guest_Bader_charge_e": 1.64, "segregation_energy_eV": -0.24}}, {"form": "in place of Rh, 0.9 Å from the plane", "such_places_per_nm2": 3.0, "r²SCAN": {"site_without_the_guest": {"neighbours": "1 N at a mean 2.00 Å and 9 Rh at a mean 2.68 Å", "Voronoi_volume_A3": 13.0}, "guest_to_neighbours_A": {"N": [1.96], "Rh": [2.6, 2.64, 2.64, 2.66, 2.68, 2.69, 2.72, 2.74, 2.75]}, "guest_Voronoi_volume_A3": 12.8, "largest_move_of_the_host_A": 0.11, "guest_Bader_charge_e": 1.64, "segregation_energy_eV": -0.21}}, {"form": "in place of Rh, 3.1 Å from the plane (the roomiest site)", "such_places_per_nm2": 3.0, "r²SCAN": {"site_without_the_guest": {"neighbours": "12 Rh at a mean 2.69 Å", "Voronoi_volume_A3": 13.8}, "guest_to_neighbours_A": {"Rh": [2.6, 2.62, 2.64, 2.66, 2.67, 2.68, 2.68, 2.68, 2.7, 2.72, 2.72, 2.74]}, "guest_Voronoi_volume_A3": 13.5, "largest_move_of_the_host_A": 0.08, "guest_Bader_charge_e": 1.56, "segregation_energy_eV": -0.1}}], "lowest_form": {"segregation_energy_eV": {"r²SCAN": -1.24, "PBEsol": -1.46, "RPBE": -1.2}, "agreement": "The methods agree on the sign. In r²SCAN, PBEsol and RPBE the interface binds the guest. They span 0.26 eV, or 18% of the largest."}, "cohesion": {"method": "The cell is parted between its two materials by 13 Å of vacuum, with a dipole correction, and relaxed. The change in the work of separation is the guest's energy on the faces less that in its lowest form at the interface (Rice and Wang's measure), so a positive one strengthens it and a negative one embrittles it. This is ideal brittle parting, with no plasticity, and it matters only as far as the guest gathers there. r²SCAN relaxed 3 of the potential's forms on the faces. The two materials stay joined at the cell's second interface.", "lab_check": "This sort missed its lab check, of the sign of a guest's effect on adhesion. With the guest in the lowest form that counted on either face, r²SCAN (in some cases r²SCAN+rVV10) had the right sign in 12 of 13 cases where it lowers a measured adhesion, and in 6 of 11 where it raises one (3 of 11 before we found values on oxides' faces unsound, and stopped counting them). With the guest kept on the wire's face those were 9 of 13 and 9 of 11. Most of the measurements are loose, and a bare face can be far more reactive than a real one.", "doubts": ["Some of these results are doubtful; see the notes after them."], "with_the_guest_on_the_face_of_the_wire": {"form": "in place of Rh, 2.1 Å beneath the outermost plane of the face of Rh", "r²SCAN": {"site_without_the_guest": {"neighbours": "12 Rh at a mean 2.68 Å", "Voronoi_volume_A3": 13.5}, "guest_to_neighbours_A": {"Rh": [2.59, 2.59, 2.59, 2.66, 2.67, 2.67, 2.67, 2.67, 2.67, 2.73, 2.73, 2.74]}, "guest_Voronoi_volume_A3": 13.4, "largest_move_of_the_host_A": 0.02, "guest_Bader_charge_e": 1.57, "change_in_work_function_eV": -0.05, "segregation_energy_eV": -0.32}, "change_in_work_of_separation_eV_per_guest": {"r²SCAN": 0.91, "PBEsol": 1.16, "RPBE": 0.91}, "at_this_coverage": {"r²SCAN": {"J_m2": 0.15, "percent_of_the_clean_work": 6.8}}, "agreement": "The methods agree on the sign. In r²SCAN, PBEsol and RPBE it raises the work of this parting, which isn't the easiest. They span 0.25 eV, or 22% of the largest."}, "with_the_guest_on_the_face_of_the_other_material": {"form": "added, 1.1 Å beyond the outermost plane of the face of TiN", "r²SCAN": {"guest_to_neighbours_A": {"N": [1.84, 1.84, 1.84]}, "largest_move_of_the_host_A": 0.28, "guest_Bader_charge_e": 1.89, "change_in_work_function_eV": -2.16, "segregation_energy_eV": -1.27}, "change_in_work_of_separation_eV_per_guest": {"r²SCAN": -0.03, "PBEsol": -0.56, "RPBE": 0.07}, "at_this_coverage": {"r²SCAN": {"J_m2": 0.0, "percent_of_the_clean_work": -0.2}}, "agreement": "The methods disagree on the sign. In PBEsol it lowers the work of separation of the interface. In RPBE it raises the work of separation of the interface. In r²SCAN the value is within 0.05 eV of zero. They span 0.63 eV, or 113% of the largest."}, "notes_on_the_results": {"doubts": ["In r²SCAN, on the faces, the cell without the guest is magnetic, which may be an artefact."]}}, "structure": {"about": "The lowest form at the interface, relaxed in r²SCAN, in Å, from the guest outwards. The interface is normal to z.", "cell": [[10.749, 0.0, 0.0], [-5.375, 9.309, 0.0], [-5.375, 3.103, 21.653]], "atoms": "Ti 0.00 0.00 0.00; N -1.49 0.42 1.33; N 0.56 -1.60 1.34; N 1.31 1.17 1.29; Rh 1.14 -2.27 -0.51; Rh 2.61 -0.02 -0.46; Rh 1.30 2.28 -0.49; Rh -2.68 0.16 -0.38; Rh -1.57 -2.27 -0.46; Rh -1.35 2.47 -0.44; Ti -1.09 -1.23 2.43; Ti -0.30 1.72 2.39; Rh 1.22 0.80 -2.60; Rh -0.17 -1.46 -2.61; Ti 1.87 -0.46 2.37; Rh -1.44 0.86 -2.57; N -2.30 -2.39 1.43; N 0.17 0.00 3.69; N -0.69 3.38 1.34; N 3.48 -0.97 1.30; Rh 2.55 -1.50 -2.66; Ti -3.15 0.90 2.38; Rh -2.83 -1.46 -2.61; Rh -0.09 3.19 -2.62; Ti 1.01 -3.30 2.35; Ti 2.59 2.40 2.31; Rh 3.90 -2.23 -0.45; N -4.40 -0.26 1.36; Rh -0.13 -4.59 -0.49; Rh 3.99 2.33 -0.48; N -2.73 -0.72 3.71; N -3.60 2.59 1.46; N -1.90 2.14 3.69; N -0.65 -2.87 3.72; N 0.99 2.86 3.67; Rh -4.06 2.45 -0.48; Rh 1.20 -3.80 -2.65; Rh 3.93 0.83 -2.64; N 2.24 -2.14 3.69; N 3.06 0.70 3.69; Rh 2.58 3.14 -2.64; Rh -1.48 -3.80 -2.64; N 2.65 -3.82 1.42; N 2.22 4.09 1.43; Rh -4.12 0.87 -2.62; Rh -2.79 3.20 -2.64; Rh 1.20 -0.69 -4.81; Ti -3.98 -1.93 2.38; Ti -2.36 3.80 2.34; Ti -1.90 -4.06 2.36; Rh -0.14 1.63 -4.81; Rh -1.49 -0.69 -4.82; Ti -1.46 0.47 4.90; Ti 0.54 4.56 2.38; Ti 0.61 -1.65 4.90; Rh 2.58 -4.52 -0.45; Ti 1.40 1.19 4.89; Ti 3.89 -2.62 2.38; Ti 4.72 0.24 2.37; Rh 5.38 0.06 -0.43; Rh 2.54 1.63 -4.84; Rh -0.15 -3.02 -4.84; Rh -2.83 1.63 -4.83; Ti -2.31 -2.38 4.92; Ti -0.65 3.33 4.90; Rh 3.91 -3.79 -2.63; Rh 5.25 -1.47 -2.64; Ti 3.49 -0.98 4.92; N -4.80 1.42 3.71; Rh 3.89 -0.70 -4.82; Rh 2.54 -3.02 -4.82; N -3.56 -3.58 3.71; N -1.05 -1.20 6.10; N -1.07 5.02 3.70; N -0.23 1.66 6.11; Rh 1.20 3.95 -4.81; Rh -2.83 -3.02 -4.82; N 1.84 -0.48 6.11; Rh -4.17 -0.69 -4.81; Rh -1.48 3.95 -4.83; N 5.55 -3.10 1.30; N 5.13 -1.44 3.70; Ti -5.24 3.09 2.36; Ti -3.53 2.59 4.90; Ti -4.38 -0.26 4.93; Ti 2.21 4.05 4.89; Ti 2.68 -3.83 4.90; Rh -5.49 3.18 -2.65; N -6.49 1.91 1.45; N -3.12 0.95 6.12; N -3.96 4.30 3.71; Rh 6.57 -2.30 -0.44; Rh -0.16 0.08 -7.00; N 1.02 -3.35 6.08; Rh 5.30 -4.61 -0.40; N 2.66 2.37 6.10; Rh 5.23 1.63 -4.83; Rh 3.89 3.96 -4.83; Ti 0.19 -0.02 7.43; Rh 2.52 0.08 -7.02; Rh 1.18 -2.25 -7.02; Rh -4.17 3.95 -4.83; Rh 1.18 2.42 -7.01; N -5.61 4.78 1.48; Rh -1.51 -2.24 -7.03; N -2.29 3.81 6.10; N -3.96 -1.92 6.15; Rh -1.51 2.41 -7.01; Rh -2.85 0.08 -7.02; N 0.60 4.52 6.11; Rh 5.23 -3.02 -4.82; N 3.91 -2.63 6.14; Ti -2.68 -0.69 7.43; Ti -1.86 2.14 7.43; Ti -0.60 -2.87 7.44; Ti 1.03 2.84 7.43; Ti 5.56 -3.10 4.94; Ti 3.05 0.68 7.43; Rh 6.60 -3.81 -2.62; Ti 2.29 -2.22 7.48; Ti -6.46 1.89 4.90; Rh 3.87 -2.24 -7.03; Rh 3.87 2.41 -7.02; Rh -0.16 -4.56 -7.02; Rh -4.19 2.41 -7.01; N 0.64 -1.69 8.37; N -5.20 3.09 6.07; N -6.87 3.57 3.71; N -6.02 0.22 6.14; N -1.44 0.46 8.50; N 1.44 1.18 8.50; Rh 5.21 0.08 -7.03; Rh 2.52 -4.57 -7.03; Ti -5.61 4.78 4.89; N -2.22 -2.37 8.37; Ti -3.48 -3.56 7.48; Ti -1.00 4.96 7.43; Ti -4.81 1.43 7.48; N -0.63 3.32 8.50; N 3.46 -0.98 8.49; Rh 7.95 -4.68 -0.46; Rh 1.16 0.88 -9.20; Rh -0.15 -1.45 -9.20; Rh -1.52 0.86 -9.20; Ti -3.93 4.25 7.44; N -3.53 2.59 8.37; Ti -5.58 -1.45 7.57; N -4.32 -0.21 8.49; Rh 2.53 -1.46 -9.22; Rh -0.19 3.19 -9.20; Rh -2.86 -1.45 -9.22; Rh 5.22 -4.56 -7.02; Rh 6.56 -2.24 -7.02; Rh 3.83 0.88 -9.22; Rh 1.19 -3.81 -9.22; Rh 2.48 3.23 -9.20; Rh -1.52 -3.75 -9.22; Rh -2.89 3.16 -9.20; Rh -4.23 0.84 -9.22; Rh -0.28 0.11 10.25; N -2.68 5.41 8.37; Rh 2.53 0.14 10.20; Rh 1.06 -2.17 10.27; Rh 1.16 2.37 10.25; Rh -2.89 0.04 10.20; Rh -1.51 2.49 10.25; Rh -1.63 -2.29 10.27; N 5.61 -3.16 8.49; Rh 5.19 -1.46 -9.20; Rh 3.85 -3.80 -9.22; Ti -6.85 3.58 7.44; N -6.47 1.92 8.37; N -7.26 5.24 6.08; N -5.58 4.76 8.32; Rh 3.77 -2.12 10.27; Rh -5.59 3.18 -9.21; Rh -0.27 4.78 10.20; Rh -4.15 2.47 10.27; Rh -4.30 -2.32 10.27; Rh 7.90 -4.56 -7.01; Rh -5.47 0.10 10.27; Rh -2.92 4.85 10.27; Rh 6.52 -3.76 -9.22; Rh -6.84 2.40 10.27; N -8.49 4.06 8.37; Rh -5.58 4.76 10.30; Rh -8.29 4.66 10.27"}, "run_times": ["relaxations with the learned potential PET-MAD, which propose the guest's sites, 3 runs (108 to 187 atoms): 91 to 175 s each on 16 vCPUs (AMD EPYC, Intel Xeon).", "r²SCAN relaxation, 4 runs (108 to 109 atoms): 135 to 463 s each on 8 vCPUs (AMD EPYC, Intel Xeon).", "r²SCAN single point, with a search for lower electronic states, in the DFT code, 5 runs (108 to 187 atoms): 35 to 181 s each on one H200.", "r²SCAN single point, with a search for lower electronic states, in the DFT code, 6 runs (108 to 187 atoms): 442 to 1,800 s each on 16 vCPUs (AMD EPYC).", "PBEsol stresses of the perfect crystal, for its lattice, in the DFT code (1 atoms): 6 s on 16 vCPUs (AMD EPYC).", "PBEsol single point, with a search for lower electronic states, in the DFT code, 2 runs (108 to 187 atoms): 244 to 615 s each on 16 vCPUs (AMD EPYC).", "PBEsol single point, with a search for lower electronic states, in the DFT code, 4 runs (108 to 188 atoms): 25 to 65 s each on one H100.", "RPBE stresses of the perfect crystal, for its lattice, in the DFT code (1 atoms): 5 s on 16 vCPUs (AMD EPYC).", "RPBE single point, with a search for lower electronic states, in the DFT code, 2 runs (108 to 187 atoms): 301 to 2,113 s each on 16 vCPUs (AMD EPYC, Intel Xeon).", "RPBE single point, with a search for lower electronic states, in the DFT code, 3 runs (108 to 187 atoms): 24 to 78 s each on one H200.", "r²SCAN relaxation, 2 runs (187 atoms): 14 to 25 s each on one H200.", "r²SCAN relaxation, 12 runs (187 to 188 atoms): 198 to 1,919 s each on 16 vCPUs (AMD EPYC, Intel Xeon).", "r²SCAN single point, with a search for lower electronic states, in the DFT code, in which at least one calculation stopped for want of memory, 2 runs (187 atoms): 1,710 to 1,833 s each on 16 vCPUs (AMD EPYC).", "PBEsol single point, with a search for lower electronic states, in the DFT code, 2 runs (187 atoms): 34 to 75 s each on one H200.", "r²SCAN single point, with a search for lower electronic states, in the DFT code, 3 runs (187 to 188 atoms): 1,516 to 8,123 s each on 32 vCPUs (AMD EPYC, AMD EPYC 9755, Intel Xeon).", "RPBE single point, with a search for lower electronic states, in the DFT code, 3 runs (187 to 188 atoms): 40 to 71 s each on one H100."]}